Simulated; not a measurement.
{"fragment": "CCHNH2", "formula": "C2H3N", "face": "CoSi₂(110)", "about": "Part of a network of reactions for the thermal atomic layer deposition of CoSi2 on itself. The slab was cut from the crystal at rev-vdW-DF2's lattice (a = 5.349 Å), and is 7.6 Å thick, with its lowest 60% of atoms held and Co and Si outermost. In rev-vdW-DF2 its surface energy is 16% above that of the lowest face that was tried, (111), at chemical potentials midway between those of the film's equilibria with its two neighbouring solids. In rev-vdW-DF2's tests of this slab with Cl, CO and an adatom, a finer k-mesh than the energies' moved an energy of adsorption by up to 0.03 eV (1.8%), a wider cell (where the site was the same) by 0.02 eV (1.3%), and more held layers by 0.03 eV (1.8%), where the percentages are of those energies' mean size.", "method": "Plane-wave PAW DFT. rev-vdW-DF2 made the structures and vibrations, from starts that learned potentials proposed, and r²SCAN+rVV10, optB88-vdW and RPBE are single points on those structures. optB88-vdW is close kin to rev-vdW-DF2, so their agreement shows little, and RPBE has no dispersion, so it binds large fragments too weakly. A star marks what is adsorbed. Each fragment is alone in its cell on a clean face, where a film that grows is crowded and rough. Energies are electronic, with no zero-point energy unless they say so. The slab is Co30Si60, with its lowest 54 atoms held, in a cell of 1.21 nm² by 25 Å, with a dipole correction. Its k-mesh is 2×2 shifted for structures and 3×3 shifted for energies, which are extrapolated from a Gaussian smearing of 0.2 eV. Each energy had a search for lower electronic states. rev-vdW-DF2's also tested for a magnet, and the other methods have spin only where it found one. Free molecules and solids were relaxed in rev-vdW-DF2 too, in cells and meshes of their own, and each method has one cutoff for them and the slab. Atoms count as bonded within 1.22 times the sum of their covalent radii plus 0.1 Å, and hollows of different stacking aren't told apart. Wavenumbers are with the slab held still, so by the reduced mass the stretch of a bond to one of its atoms is too low, by up to about half where that atom is much the lighter.", "search": "The learned potential PET-MAD relaxed 112 starts, which were made by docking it at random sites. It then tried 64 changes to the lowest. Another learned potential relaxed 144 more starts. DFT relaxed 5 of the proposed structures.", "known_errors": ["Against 9 binding energies of H, O and small molecules on Ru, Rh and Ir, derived from measurements, the mean absolute error was 0.33 eV (29% of the mean size) in rev-vdW-DF2, 0.49 (43%) in r²SCAN+rVV10, 0.33 (29%) in optB88-vdW and 0.29 (25%) in RPBE. In rev-vdW-DF2, all of them were too strong. RPBE's error is mostly that of NH₃ and two alkanes, which it binds too weakly or not at all. In rev-vdW-DF2, 7 differences between them of over 0.2 eV (0.61 on average) were 25% off, and 100% had the right sign. So rev-vdW-DF2 missed our pass mark (0.2 eV and 25%, with differences under 50% off and 85% right in sign). Trends between faces are barely tested. No measured case had a halogen, a precursor or a large ligand, or was on Mo or a compound.", "A random 75 early fragments were searched again, about three times as hard and from another seed. In rev-vdW-DF2 that found a state over 0.1 eV lower (3% of a mean formation energy) in 6 of them, by at most 0.8 eV. The larger ones among them had had about 50 to 65 starts on PET-MAD, where later ones have 112."], "formation_energy_eV": {"reaction": "2 CH4(g) + NH3(g) → CCHNH2* + 4 H2(g)", "rev-vdW-DF2": 2.47, "r²SCAN+rVV10": 2.79, "optB88-vdW": 2.37, "RPBE": 3.23, "range": "0.86 eV, 32% of their mean size (0.42 eV without RPBE)", "signs": "agree"}, "in_rev-vdW-DF2": {"bonded": "C to 2 Si", "bonds_to_the_slab_Å": {"C1–Si(s)": [1.86, 1.86]}, "own_bonds_Å": {"C1–C2": 1.37, "C2–H3": 1.1, "C2–N4": 1.35, "N4–H5": 1.01, "N4–H6": 1.02}, "bader_charge_e": -1.19, "bader_charges_e": {"C1": -1.41, "C2": 0.48, "H3": 0.05, "N4": -1.13, "H5": 0.4, "H6": 0.41}, "work_function_eV": {"clean": 5.09, "with_it": 4.14}, "largest_move_of_a_slab_atom_Å": 0.23, "wavenumbers_cm-1": "42 96 176 229 284 288 447 583 718 903 1079 1251 1301 1545 1606 3024 3452 3602", "poses_and_their_eV_above_it_on_the_structures_mesh": [["C to 2 Si", 0.0], ["C to 2 Si; N to 1 Co", 0.19], ["C to 2 Co and 2 Si", 0.27], ["C to 1 Co and 1 Si; N to 1 Si", 0.27]], "structure_Å": "C1 0.00 0.00 1.24; C2 0.00 0.01 2.60; H3 -0.90 -0.27 3.16; N4 1.05 0.35 3.38; H5 0.98 0.36 4.39; H6 1.93 0.64 2.96; Si(s) -1.32 -0.42 0.00; Si(s) 1.29 0.45 -0.03"}, "run_times": ["a search for a fragment's poses with the learned potential PET-MAD (96 atoms): 933 s on 16 vCPUs (Intel Xeon).", "relaxations with a learned potential, and not DFT (96 atoms): 28 s on one shared H100.", "rev-vdW-DF2 relaxation of a slab, 6 runs (90 to 96 atoms): 25 to 241 s each on 16 vCPUs (AMD EPYC, Intel Xeon).", "rev-vdW-DF2 single point on a slab, with a search for lower electronic states, 3 runs (90 to 96 atoms): 59 to 470 s each on 16 vCPUs (AMD EPYC, Intel Xeon).", "r²SCAN+rVV10 single point on a slab, with a search for lower electronic states, 2 runs (90 to 96 atoms): 132 to 316 s each on 16 vCPUs (AMD EPYC, Intel Xeon).", "optB88-vdW single point on a slab, with a search for lower electronic states, 2 runs (90 to 96 atoms): 55 to 154 s each on 16 vCPUs (AMD EPYC, Intel Xeon).", "RPBE single point on a slab, with a search for lower electronic states, 2 runs (90 to 96 atoms): 38 to 56 s each on 16 vCPUs (AMD EPYC, Intel Xeon).", "rev-vdW-DF2 force constants of an adsorbate by finite differences in the DFT code (96 atoms): 706 s on 16 vCPUs (Intel Xeon)."]}